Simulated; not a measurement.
{"formula": "SmAuPb", "space_group": "P6_3/mmc", "property": "electric field gradients and quadrupole couplings", "method": {"name": "r²SCAN", "program": "our DFT code", "known_error": "These runs use's own PAW data, which differ from the ground state's."}, "notes": ["The gradients are for atoms at rest. Vzz is the tensor's principal value of largest size. A coupling is the size of eQVzz/h, for the isotope's tabulated quadrupole moment Q (Stone, IAEA, INDC(NDS)-0833, 2021).", "Spin–orbit coupling is left out, which can move the gradients at and beside Au and Pb. In our tests it moved some heavy elements' by next to nothing, and Bi's in Bi₂Se₃ by over half.", "We haven't compared a gradient at Pb with measurement, so the known error doesn't cover it.", "In our tests on five metals of lanthanides with 4f in the core, each relaxed in both codes, our DFT code's and VASP's gradients at atoms other than the lanthanide and Pt differed by up to a quarter, and small ones and their asymmetries by more.", "Any hyperfine field from the 4f moments of Sm is left out.", "The remaining notes are on the crystal's structure and ground state.", "A real form can lie above another if it is made at high pressure or temperature. DFT can also misrank two forms, as r²SCAN puts rutile above anatase, and hcp Co above bcc.", "Sm is calculated as trivalent, with its 4f electrons held in the core, so their moment and levels are left out. Its PAW file is pslibrary's, regenerated with an added f projector that was set by agreement with VASP.", "The ground state's values with spin–orbit coupling are our DFT code's without it, plus the changes that VASP finds in r²SCAN, since our DFT code can't add it with our PAW files that hold 4f electrons in the core."], "caution": "Some of these results are doubtful; see the notes after them.", "values": {"sites": {"Sm": {"Vzz_1e21_V_per_m2": null}, "Au": {"Vzz_1e21_V_per_m2": 17.2, "asymmetry": 0.0, "Vzz_axis": "along c", "isotope": "197Au", "quadrupole_coupling_size_MHz": 228, "highest_NQR_line_MHz": 114}, "Pb": {"Vzz_1e21_V_per_m2": -6.09, "asymmetry": 0.0}}}, "structure": {"cell": {"a": 4.795, "c": 7.696}, "sites": [["Sm", "2a", 0, 0, 0], ["Au", "2c", "1/3", "2/3", 0.25], ["Pb", "2d", "1/3", "2/3", 0.75]], "relaxed_in": "r²SCAN", "starting_structure": "a calculated one from the Materials Project"}, "ground_state": {"method": "r²SCAN", "program": "our DFT code", "energy_above_hull_meV_per_atom": 180, "magnetic_order_without_4f_moments": "none"}, "notes_on_the_results": {"notes": ["In 10²¹ V/m², Vzz comes out as +0.01 (asymmetry 0.00) at Sm. That isn't given as a value, since the 4f electrons are frozen as a round shell, which leaves out their own gradient.", "By Löwdin's projections in our DFT code, Au's d orbitals hold 9.65 electrons, and dxy + dx²−y² − (dxz + dyz)/2 − dz² is −0.09, with z along the axis of Vzz. These counts move charge from anions to cations, so they compare only between sites with like neighbours, and to about 0.03 electron. A positive imbalance makes Vzz more positive, but uneven p orbitals, which aren't counted, often outweigh it.", "The gradient at Au is less sure than the known error says. Those of linear gold(I) were 11 to 38% too small, and those of square-planar gold(III) up to 1.9 mm/s off, most of all where the measured one is near zero.", "At Pb, a coarser mesh of k-points may change the gradient by up to a quarter, or by 0.04 × 10²¹ V/m² where it is small.", "The remaining notes are on the crystal's structure and ground state.", "The crystal lies 180 meV per atom above another structure of this formula, one built by analogy with a form of GdAuPb, in space group F-43m."]}, "run_times": {"this_property": ["Our DFT code, r²SCAN single point with electric field gradients (6 atoms, 3,179 k-points): 30 s on 4 vCPUs (Intel Xeon).", "Our DFT code, r²SCAN single point with electric field gradients on a coarser k-mesh as a check (6 atoms, 1,521 k-points): 32 s on 4 vCPUs (Intel Xeon).", "Our DFT code, r²SCAN single point (6 atoms, 700 k-points, spin-polarised): 39 s on 4 vCPUs (AMD EPYC).", "Together these used 6.7 vCPU-minutes."]}}